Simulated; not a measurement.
{"formula": "Pb7Br2F12", "space_group": "P-6", "property": "lattice thermal conductivity", "of": {"temperature_K": 300}, "method": {"name": "harmonic phonons by finite displacements in r²SCAN", "program": "Our DFT code for the forces and phonopy 4.13 for the interpolation, with our own scripts for the force constants and sums", "known_error": "In our tests of r²SCAN, 11 of 136 crystals with a measured structure had an imaginary mode, and in 7 crystals whose lowest mode was at 20i to 73i cm⁻¹, VASP's lay within 9 cm⁻¹ of it."}, "notes": ["The vibrations are calculated without spin–orbit coupling, which can shift them with such heavy atoms.", "The remaining notes are on the crystal's structure and ground state.", "Without spin–orbit coupling, the gap in r²SCAN of a halide of Tl or Pb is typically about 10% too narrow.", "With spin–orbit coupling a gap in r²SCAN is usually too narrow, so it needn't be nearer the real one than the gap without."], "caution": "Some of these results are doubtful; see the notes after them.", "values": {"conductivity_W_per_m_K": null}, "structure": {"cell": {"a": 10.349, "c": 4.011}, "sites": [["Pb", "1a", 0, 0, 0], ["Pb", "3j", 0.4099, 0.0993, 0], ["Pb", "3k", 0.1062, 0.7133, 0.5], ["Br", "1c", "1/3", "2/3", 0], ["Br", "1f", "2/3", "1/3", 0.5], ["F", "3j", 0.1165, 0.276, 0], ["F", "3j", 0.4337, 0.3852, 0], ["F", "3k", 0.0402, 0.4247, 0.5], ["F", "3k", 0.2049, 0.1267, 0.5]], "relaxed_in": "r²SCAN", "starting_structure": "a measured one from the Crystallography Open Database"}, "ground_state": {"method": "r²SCAN", "program": "our DFT code", "energy_above_hull_meV_per_atom": 0, "magnetic_order": "none"}, "notes_on_the_results": {"notes": ["No conductivity was calculated, since the Boltzmann equation needs every phonon to be real.", "There are imaginary modes at 4 of the 4 wavevectors that were calculated. The lowest calculated mode is 48i cm⁻¹ at Γ. It has 76% of its kinetic energy on Pb and 23% on F, and moves the atoms mostly along c. So the crystal would distort at 0 K, unless zero-point motion prevents it. Heat can make such a structure stable, which harmonic phonons can't show."]}, "run_times": {"this_property": ["Our DFT code, r²SCAN single point (21 atoms, 72 k-points): 24 s on 4 vCPUs (AMD EPYC).", "Our DFT code, r²SCAN single point, 115 runs: from 11 s (21 atoms, 72 k-points) to 61 s (42 atoms, 36 k-points) on 16 vCPUs, summing to 48 min.", "Our DFT code, r²SCAN DFPT permittivity and Born charges with their ground state (21 atoms, 54 k-points, further k-points of its own for the field's response): 19 s on 16 vCPUs (AMD EPYC).", "phonopy, phonon spectrum and thermal properties from given force constants (21 atoms): 7 s on 4 vCPUs (AMD EPYC).", "phonopy, phonon density of states from given force constants (21 atoms): 4 s on 4 vCPUs (AMD EPYC).", "Together these used 13 vCPU-hours."]}}